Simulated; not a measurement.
{"formula": "Hg2SO4", "space_group": "P2/c", "property": "relaxed structure and ground state", "method": {"name": "rev-vdW-DF2", "program": "VASP 6.6.1", "in_general": "The crystal is relaxed with density functional theory in VASP, a plane-wave PAW code, using rev-vdW-DF2, a nonlocal van der Waals functional, with spin. DFT starts from a learned potential's guess (PET-MAD or PET-OMat) where that lies near the starting structure, and from the starting structure too where the guess goes far. A few collinear magnetic orders are tried wherever a moment survives, and the relaxation keeps the starting symmetry unless such an order lowers it. All this is at 0 K, for perfectly ordered crystals, without zero-point energy, spin–orbit coupling or a Hubbard U. VASP gives the energies, forces and stresses, and our own optimiser moves the atoms and the cell, with the stress corrected for the finite cutoff."}, "values": {"volume_Å3_per_atom": 17.16, "density_g_per_cm3": 6.87, "formation_energy_eV_per_atom": -0.981, "band_gap_eV": 2.01, "least_direct_gap_eV": 2.68, "magnetic_order": "none"}, "structure": {"cell": {"a": 6.312, "b": 4.476, "c": 8.512, "beta": 92.44}, "sites": [["Hg", "4g", 0.31, 0.0695, 0.0299], ["S", "2e", 0, 0.4391, 0.25], ["O", "4g", 0.0034, 0.2356, 0.1055], ["O", "4g", 0.1981, 0.3869, 0.7611]], "relaxed_in": "rev-vdW-DF2", "starting_structure": "a measured one from the Crystallography Open Database", "before_relaxation": {"space_group": "P2/c", "cell": {"a": 6.277, "b": 4.429, "c": 8.36, "beta": 91.7}, "sites": [["Hg", "4g", 0.3068, 0.0529, 0.0203], ["S", "2e", 0, 0.4326, 0.25], ["O", "4g", 0.0038, 0.228, 0.1058], ["O", "4g", 0.1943, 0.3901, 0.7586]]}}, "measured": ["Measured at 295 K: a = 6.277 Å, b = 4.429 Å, c = 8.360 Å and β = 91.70° (Weil, Acta Crystallographica E, 2014; COD 2239823). The relaxed volume is 3.4% larger. In the measured cell, the relaxed fractional coordinates put every atom within 0.11 Å of its measured place."], "notes_on_the_results": {"notes": ["Relaxed Hg₂SO₄: space group P2/c, 14 atoms in the primitive cell, 17.16 Å³ per atom, 6.87 g/cm³", "Neighbours: Hg has 3 O (1 at 2.20, 1 at 2.63 and 1 at 2.76 Å) and 1 Hg at 2.55 Å [HgO₃, with angles of 69, 75 and 83°; 1 more O at 2.94 Å]. S has 4 O (2 at 1.47 and 2 at 1.53 Å). O1 has 1 S at 1.53 Å and 2 Hg at 2.20 and 2.63 Å. O2 has 1 S at 1.47 Å and 1 Hg at 2.76 Å (S–O–Hg 121°).", "The strongest bonds, judged by their lengths, form chains, and the shortest contact between those is Hg–O at 2.63 Å.", "Formation energy: −0.981 eV per atom, from β-Hg (space group I4/mmm; rev-vdW-DF2 puts this form 18 meV per atom lower than α-Hg), orthorhombic S₈ (space group Fddd) and O₂ molecules.", "Magnetism: no moments survive from a start with parallel spins.", "Band gap (rev-vdW-DF2): 2.01 eV, indirect, from the zone-boundary point k = (0.5, 0.5, 0) to the zone-boundary point k = (0.5, 0, 0). The least direct gap is 2.68 eV, at a point near k = (0.5, 0.06, 0). Here k is in the reciprocal axes of the conventional cell."]}, "run_times": {"this_calculation": ["VASP, rev-vdW-DF2 single point (14 atoms, 24 k-points, spin-polarised, light settings): 51 s on 16 vCPUs (Intel Xeon).", "The learned potential PET-OMat, finite-difference Hessian to precondition DFT's relaxation, 2 runs (14 atoms): 11 s each on 4 vCPUs (AMD EPYC).", "VASP, rev-vdW-DF2 relaxation, 2 runs (14 atoms): 3.1 min (24 k-points, 5 steps) and 6.1 min (90 k-points, 3 steps) on 16 vCPUs.", "VASP, rev-vdW-DF2 single point with band energies (14 atoms, 48 k-points, bands at 122 k-points): 3.4 min on 16 vCPUs (Intel Xeon).", "Together these used 3.6 vCPU-hours."]}}